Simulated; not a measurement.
{"molecule": "SiCl(SH)", "what": "The cross section and rate for the ionisation of chloro(sulfanyl)silicon by electrons, with its polarisability, in the gas", "formula": "HClSSi", "ligands": {"SH": "sulfanyl"}, "about": "Each species is calculated as one molecule in vacuum, in its lowest form found. Molecules are chosen to fill series, and some have never been made.", "series": ["The ions of MCl(SH), in the gas", "The ions of Si(SH)X, in the gas", "The ions of SiClX, in the gas", "The ions of SiClₙ(SH), in the gas", "The ions of SiCl₂₋ₙ(SH)ₙ, in the gas"], "method": {"structure": "The lowest form found of the neutral, a singlet, from starts that the learned potential OrbMol-v2 proposed. It was relaxed in ωB97X-D3(BJ), in PySCF.", "cross_section": "The binary-encounter-Bethe (BEB) model of Kim and Rudd (Phys. Rev. A 50, 3954), a formula with no fitted constant, on the binding and kinetic energies of Hartree–Fock orbitals from PySCF 2.15.1. Those are in def2-TZVP. The level with the largest share (95%) of the orbital that ωB97X-D3(BJ)'s ion lacks is moved to ωB97M-V's vertical ionisation energy, as is any that lies above that, and the others keep Hartree–Fock's energies, which are often too deep. The rates depend strongly on those levels, so they're rougher than the peak. It's the total over all the ions that a collision gives, but leaves out excitation followed by autoionisation. Orbitals of like energies are listed together. Atoms beyond Ne have that basis uncontracted, and SBKJC core potentials, after Huo and Kim (Chem. Phys. Lett. 319, 576). Ionisation from those cores is left out.", "on_G₀W₀'s_levels": "The same sum, on ωB97X-D3(BJ)'s orbitals in that basis, with their binding energies from PySCF's G₀W₀ (density-fitted, by analytic continuation), and with no level moved. Each estimates a band of the photoelectron spectrum, without spin–orbit coupling, though beyond about 20 eV a real band often breaks up into satellites. Levels that DFT puts deeper than 40 eV only keep DFT's energies, and are marked so. A level's make-up is Löwdin's, in the free atoms' orbitals.", "dipole_and_polarisability": "ωB97M-V without its VV10 term, in PySCF, with all electrons in x2c-TZVPPall and diffuse functions. The polarisability is the electronic part alone, from the dipole in small static fields."}, "checks_against_measurements": ["On 13 measured peak cross sections of main-group molecules (etchants, CO2 and halides of Si, Ga, Ge and Sn), BEB on Hartree–Fock's levels is off by a mean of 1.54 Å² (20.6%), and it misses the limits that were set beforehand (20% in values, 50% in their differences, and 85% of those with the right sign). Its mean signed error is -9.8%, and its largest is 3.71 Å². Its differences between related molecules are 38% off, and 10 of the 11 that are clearly not zero have the right sign. On those 13, BEB on G₀W₀'s levels is off by 22.7%, and misses the limits too. On 7 more (alcohols, oxides of nitrogen and C2H2), which are too few to judge, the two are off by 12.5% and 20.6%, or 16.1% and 19.5% with a rough value for SiMe4.", "The rates, and the cross sections away from the peak, aren't checked.", "On 240 measured photoelectron bands up to 20 eV, of 50 small closed-shell molecules with no metal (matched in order), G₀W₀ is off by a mean of 0.24 eV (1.6%) and at most 1.0 eV, which passes the limit of 3% that was set beforehand. On 58 measured first bands of closed shells, many with heavy atoms, G₀W₀ is off by a mean of 0.15 eV (1.3%) and at most 0.5 eV, which passes the limit of 3% that was set beforehand. Radicals' aren't checked.", "On 16 measured polarisabilities (of hydrides, halides, three metallocenes and OsO4), ωB97M-V is off by a mean of 0.31 Å³ (3.6%), which passes the limit of 6% that was set beforehand, as do its trends. It had no case like this one, so this counts as unchecked."], "vertical_ionisation_energy_eV": {"ωB97M-V": 9.46, "PBE0-D3(BJ)": 9.32, "r²SCAN-D4": 9.2, "B2GP-PLYP-D3(BJ)": 9.37, "CCSD(T)": 9.5}, "Hartree–Fock_orbitals_[binding_eV,kinetic_eV,electrons]": [[9.6, 15.9, 2, "moved to the ionisation energy"], [11.0, 17.9, 2], [12.9, 22.9, 2], [13.3, 20.8, 2], [13.7, 19.3, 2], [15.2, 18.1, 2], [17.9, 15.8, 2], [26.9, 11.7, 2], [30.0, 13.6, 2]], "BEB_cross_section_Å²": {"10 eV": 0.116, "12 eV": 0.697, "15 eV": 2.11, "20 eV": 4.76, "30 eV": 7.99, "50 eV": 10.2, "70 eV": 10.3, "100 eV": 9.62, "200 eV": 7.18, "500 eV": 4.01, "1000 eV": 2.38}, "its_peak": {"eV": 62, "Å²": 10.4}, "BEB_rate_coefficient_for_Maxwellian_electrons_m³_per_s": {"kT = 2 eV": {"value": 3.7e-16, "with_the_methods'_highest_and_lowest_ionisation_energies": [3.6e-16, 4.1e-16]}, "kT = 3 eV": {"value": 2.8e-15, "with_the_methods'_highest_and_lowest_ionisation_energies": [2.8e-15, 3e-15]}, "kT = 5 eV": {"value": 1.7e-14, "with_the_methods'_highest_and_lowest_ionisation_energies": [1.7e-14, 1.8e-14]}, "kT = 10 eV": {"value": 8.2e-14, "with_the_methods'_highest_and_lowest_ionisation_energies": [8.2e-14, 8.4e-14]}}, "on_G₀W₀'s_levels": {"G₀W₀_levels_[binding_eV,kinetic_eV,electrons,make-up]": [[9.6, 16.9, 2, "30% Si 3s, 28% Si 3p"], [10.7, 18.5, 2, "81% S 3p"], [12.2, 22.8, 2, "82% Cl 3p"], [12.6, 20.3, 2, "80% Cl 3p"], [13.0, 19.7, 2, "42% S 3p, 36% Cl 3p"], [14.4, 17.7, 2, "44% S 3p"], [16.7, 15.5, 2, "33% Si 3s, 28% Cl 3p"], [23.1, 11.9, 2, "65% S 3s"], [25.4, 13.5, 2, "79% Cl 3s"]], "BEB_cross_section_Å²": {"10 eV": 0.0882, "12 eV": 0.711, "15 eV": 2.41, "20 eV": 5.3, "30 eV": 8.83, "50 eV": 11.1, "70 eV": 11.2, "100 eV": 10.4, "200 eV": 7.69, "500 eV": 4.27, "1000 eV": 2.53}, "its_peak": {"eV": 60, "Å²": 11.3}, "BEB_rate_coefficient_for_Maxwellian_electrons_m³_per_s": {"kT = 2 eV": 4e-16, "kT = 3 eV": 3.1e-15, "kT = 5 eV": 1.9e-14, "kT = 10 eV": 9.1e-14}, "agreement": "Its first level, at 9.57 eV, is 1% above ωB97M-V's vertical ionisation energy. Its peak is 9% above that on Hartree–Fock's levels, and its rate at kT = 3 eV is 10% above theirs."}, "in_ωB97M-V": {"dipole_moment_D": 1.71, "mean_polarisability_Å³": 9.97}, "atoms_in_ωB97X-D3(BJ)_Å": "Si 0.000 0.000 0.000; Cl 1.781 -0.975 0.451; S 0.806 1.958 -0.129; H -0.380 2.511 -0.428", "run_times": ["ωB97X-D3(BJ) relaxations of a neutral species, with its vibrations, and its single points in four functionals and with spin–orbit coupling, and its ions at that structure, its Hartree–Fock orbitals and its dipole in small fields, in PySCF (4 atoms): 110 s on 4 vCPUs (AMD EPYC).", "ωB97X-D3(BJ) single points of a neutral and its cation, with the neutral's Hartree–Fock orbitals and G0W0 levels, in PySCF (4 atoms): 14 s on 4 vCPUs (AMD EPYC)."]}